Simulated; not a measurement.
{"formula": "YMnNiSi2", "space_group": "I-4m2", "property": "optical response and colour of a metal", "method": {"name": "r²SCAN", "program": "dft", "known_error": "In our tests on 21 metals, its reflectance near 633 nm missed the measured one by 4 percentage points in the median, but by 19 to 28 in copper, TiN and AuAl₂, and in an earlier test by 38 in VN."}, "notes": ["The spectrum is that of independent particles, without local fields or spin–orbit coupling. The free electrons' damping isn't calculated, but taken as 0.1 eV. The transitions between bands are smeared by 0.1 eV, and their lifetimes, which would smooth peaks and dips, are left out.", "A reflectance is a flat surface's at normal incidence, and the colour is that of its mirror reflection in daylight. They and ε are means over polarisations. The film is free-standing and has that mean ε, and the sunlight is AM1.5G. The sphere is far smaller than the wavelength, and a value for a range is a mean over photon energy.", "These are the figures of the magnetic order that is given, and can change much with that order. The plasma energy and colour can be far off if the moments are false.", "The lowest plasmon is taken as the first energy at which ε₁ rises through zero with an ε₂ under 2, or under 5 if that zero is sharp. The strongest peak of energy loss can lie far higher. Over 8 eV ε₁ often grazes zero, so the plasmon can be many eV wide, and another zero could have counted. Its energy hasn't been tested against measurement.", "The remaining notes are on the crystal's structure and ground state.", "r²SCAN can give a metal moments that are too large, or that the real one lacks, and can choose the wrong order."], "structure": {"cell": {"a": 3.963, "c": 10.072}, "sites": [["Y", "2a", 0, 0, 0], ["Mn", "2c", 0, 0.5, 0.25], ["Ni", "2d", 0, 0.5, 0.75], ["Si", "4e", 0, 0, 0.3815]], "relaxed_in": "r²SCAN", "starting_structure": "a calculated one from the Open Quantum Materials Database"}, "values": {"unscreened_plasma_energy_of_free_electrons_eV": 3.98, "least_unscreened_plasma_energy_over_polarisations_eV": 3.55, "polarisation_of_plasmon_and_onset": "along c", "lowest_plasmon_eV": 16.59, "interband_onset_eV": null, "reflectance_percent": {"450 nm": 43, "550 nm": 46, "633 nm": 46, "650 nm": 46}, "permittivity_at_633_nm": {"ε1": 5.2, "ε2": 16}, "interband_ε2": {"0.5 eV": 20, "0.75 eV": 28, "1 eV": 20, "1.25 eV": 16, "1.5 eV": 17, "2 eV": 16, "3 eV": 13, "5 eV": 8.5}, "colour_CIELAB": {"L*": 73, "a*": 0, "b*": 1, "C*": 1}, "sunlight_absorbed_by_an_opaque_piece_percent": 50, "daylight_through_a_10_nm_film_percent": 28, "width_of_hyperbolic_range_eV": 0.0, "absorption_of_a_small_sphere_in_water_um2_per_um3": {"400 to 700 nm": 15, "700 to 1350 nm": 7.0}, "mean_interband_ε2_from_800_to_2500_nm": 20}, "ground_state": {"method": "r²SCAN", "program": "dft", "energy_above_hull_meV_per_atom": 13, "magnetic_order": "ferromagnetic"}, "notes_on_the_results": {"notes": ["The free electrons' plasma energy is 3.98 eV (3.5 across c and 4.7 along c). The plasmon is given for light polarised along c, where the crystal conducts best. That polarisation's ε₁ first rises through zero at 1.21 eV, but with an ε₂ of 12 that is too damped to count as a plasmon. The lowest zero that is sharp, or has little loss, is the plasmon at 16.59 eV.", "Up to 8 eV, the mean ε₂ of the transitions between bands has a local peak of 28 at 0.8 eV. For light polarised along c, the ε₂ of the transitions between bands is already over 1 at 0.3 eV, the lowest energy that is looked at, so no onset is given. A clear window, in which it stays under 1 just above the plasmon, is looked for only where the plasmon lies under 5 eV.", "At 633 nm, depending on the polarisation, it reflects 47% across c and 44% along c, a contrast of 4 points by the unrounded values.", "The absorption of a small sphere of it in water has no strong, clear peak between 0.5 and 5 eV, but rises to 51 μm² per μm³ by 5 eV. The sphere's plasmon needs ε₁ near −3.5 and a small ε₂.", "From 4.18 eV to 4.88 eV, ε₁ is negative for one polarisation and positive for another, and that is the widest of several such stretches. But to count as hyperbolic it has to be larger in size than ε₂ in both, and no such range is 0.05 eV wide. Within that stretch it comes nearest at 4.32 eV, where ε is 1.1 + 8.7i across c and −0.63 + 9.2i along c."]}, "run_times": {"this_property": ["r²SCAN single point with independent-particle optics (5 atoms, 2,304 k-points, 1,152-point k-mesh for the optics, 69 bands, k·p interpolation between the k-points, spin-polarised): 1.9 min on 4 vCPUs (AMD EPYC)."]}}